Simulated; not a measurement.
{"material": "amorphous SiO₂/largely crystalline HfO₂ with an oxide layer of 75% Bi and 25% La", "family": "dipole layers between amorphous silica and largely crystalline hafnia", "design": {"dopant": "La", "codopant": "Bi", "share": 75}, "added_cations_1e14_per_cm2": {"Bi": 5.44, "La": 1.81}, "method": "Learned potentials made this structure. NEP89 quenched the two films, and PET-MAD relaxed them, and then, with every mass set to 25 u, melted the middle of the stack at 5000 K, held it at 3200 K for 4.5 ps, cooled it to 1400 K in 9 ps and then to 100 K, and relaxed it. r²SCAN at 500 eV (PAW, Γ point, dipole correction) then relaxed it for up to 12 steps, towards 0.12 eV/Å. Atoms tagged 0 stayed where the potentials put them, and those tagged 2 moved as one body. The undoped stacks' and crystalline oxides' values were calculated beforehand in the DFT code, with the same PAW files. A threshold shift is the vacuum step of a blank, which is the same stack with a layer of HfO₂, less this stack's.", "check_against_measurements": "This method missed its check: for six elements, differences between mean shifts were 0.32 V off, where 0.25 was allowed and predicting no change gives 0.44. That supports a large change's direction, and not its size. The other quantities are unchecked. No measured shift was compared for Bi.", "limits": "There is no silicon channel, gate metal or fixed charge, and the layer was put at the interface by hand. The potentials have no explicit long-range electrostatics. PET-MAD's energies favour large dipoles more than r²SCAN's do, so it probably exaggerates differences between layers. The slab's free faces can set its gap. The melt's height is fixed by an assumed volume for each oxide, which the added thickness mostly repeats.", "note": "This is one small glass. Its step scatters from glass to glass by 0.6 to 1.2 V, depending on the layer, so only the mean of many is a prediction. A state's shares are as the DFT code divides it among the atoms, and another division would give other shares.", "zero_of_the_shifts": "The blank only adds HfO₂ to HfO₂, which should shift nothing, yet its vacuum step lies 0.26 ± 0.05 V from that of the stack with no layer, for an unknown cause. So the zero of these shifts is unsure by about that much, and those from the blank were mostly more negative than the measured ones.", "threshold_shift_of_all_cells_V": {"mean": -0.705, "standard_error": 0.06, "cells": 126, "mean_from_the_stack_with_no_layer": -0.448}, "r2SCAN": {"vacuum_step_hafnia_less_silica_eV": -1.257, "slab_gap_eV": 2.572, "highest_filled_state_shares": {"Si": 0.04, "O": 0.77, "Hf": 0.0, "Bi": 0.19, "La": 0.0}, "lowest_empty_state_shares": {"Si": 0.02, "O": 0.41, "Hf": 0.02, "Bi": 0.55, "La": 0.0}, "threshold_shift_V": -0.283, "largest_force_left_eV_per_angstrom": 0.058, "dopants": {"Bi": {"effective_coordination_number": 3.75, "oxygen_bond_angstrom": 2.184, "share_of_its_oxygens_on_Si": 0.68, "share_of_its_oxygens_on_Hf": 0.45}, "La": {"effective_coordination_number": 6.37, "oxygen_bond_angstrom": 2.439, "share_of_its_oxygens_on_Si": 0.31, "share_of_its_oxygens_on_Hf": 0.85}}, "Si_O_Si_bridges": 39, "oxygens_on_one_Si": 18, "O_O_bonds": 0}, "structure_from_the_learned_potentials": {"cell_angstrom": [10.5, 10.5, 30.0], "elements": "Si O Si O O O O Si Si Si O Si Si O O O O O Si O O O Si Si O O Si O O Si Si O Si O O O O O Si O O Si O O O O O Si Si O O O O Si Si O O O O O O Si Si O O O O Si O Si O O O Hf Hf O Hf Hf O Hf Hf O O O O O O O O O Hf Hf Hf O O O O O O O Hf Hf Hf Hf O O O O Hf O O O Hf O O Hf O O O O O Hf O O O O O Hf O O O O Hf O Hf Hf Hf Hf O O O O O Hf Bi O La Bi Bi O O O O O O O Bi O La Bi O Bi O O", "tags": "11111001000011011001110101010110000100111000010100101100000111001011101122211121121121111122211112121112121211111212221211212212111211111211122111111111111111111111", "positions_angstrom": [[6.042, 6.018, 9.466], [1.97, 1.177, 9.964], [2.896, 4.534, 12.005], [3.386, 5.443, 10.784], [7.473, 0.11, 10.201], [4.228, 0.771, 6.054], [3.615, 0.023, 8.408], [8.999, 7.434, 16.693], [8.544, 1.323, 6.17], [1.654, 8.799, 6.674], [7.317, 7.693, 6.151], [6.32, 3.353, 6.206], [6.982, 1.536, 13.88], [3.207, 9.852, 13.55], [10.498, 6.438, 8.595], [6.668, 5.849, 10.924], [0.677, 5.585, 10.964], [3.289, 8.769, 6.505], [4.272, 9.977, 7.023], [9.212, 9.973, 12.126], [4.19, 9.604, 15.732], [8.359, 1.623, 14.657], [1.027, 1.058, 5.885], [6.13, 3.128, 9.27], [3.034, 5.487, 8.071], [5.145, 2.379, 10.43], [7.544, 6.204, 6.794], [9.213, 6.171, 15.696], [8.376, 9.32, 8.034], [5.114, 2.668, 12.039], [3.261, 8.682, 14.694], [3.107, 3.1, 7.18], [0.102, 6.146, 7.015], [7.594, 2.522, 5.621], [7.888, 10.376, 5.754], [3.999, 7.356, 14.195], [9.104, 5.886, 6.487], [1.35, 9.315, 8.216], [1.235, 2.686, 10.339], [9.998, 0.033, 9.709], [5.367, 9.383, 18.811], [2.081, 4.222, 7.715], [1.308, 1.248, 7.491], [0.946, 4.78, 6.708], [2.177, 1.953, 5.107], [2.254, 3.144, 11.495], [8.712, 1.345, 7.814], [7.633, 9.92, 11.723], [7.343, 9.203, 6.754], [6.665, 4.953, 6.213], [7.582, 3.089, 9.867], [1.139, 9.95, 5.627], [7.133, 8.398, 11.695], [3.346, 6.318, 9.442], [8.544, 0.18, 8.938], [5.803, 9.532, 7.146], [6.145, 2.661, 7.684], [0.892, 7.412, 6.366], [7.179, 6.339, 8.372], [8.763, 5.333, 12.62], [10.247, 2.675, 10.881], [10.366, 9.645, 11.043], [2.012, 0.276, 8.602], [4.918, 3.121, 5.369], [2.22, 5.114, 13.343], [10.025, 1.533, 5.525], [1.362, 3.602, 9.017], [0.67, 6.874, 10.038], [5.415, 4.58, 9.104], [3.613, 2.255, 5.88], [4.789, 7.061, 9.318], [6.826, 0.192, 12.918], [2.076, 9.654, 23.044], [9.082, 7.982, 24.174], [0.343, 5.546, 22.566], [1.826, 8.569, 15.388], [9.066, 2.63, 21.945], [1.828, 7.668, 17.161], [9.092, 4.556, 23.072], [3.84, 5.258, 18.657], [5.572, 7.813, 20.448], [7.333, 6.737, 24.302], [3.962, 3.799, 17.225], [1.948, 6.274, 18.745], [5.58, 1.59, 23.748], [0.556, 1.057, 17.776], [9.037, 9.939, 18.908], [6.942, 3.918, 17.274], [3.945, 1.231, 17.872], [7.34, 1.136, 21.775], [3.823, 0.254, 23.581], [7.324, 0.254, 23.593], [5.58, 7.99, 24.168], [2.49, 8.918, 18.587], [3.843, 3.58, 21.616], [6.548, 2.702, 12.804], [2.393, 3.767, 19.27], [3.835, 9.176, 24.884], [7.159, 6.265, 20.627], [9.083, 1.586, 23.764], [7.201, 5.237, 18.715], [2.19, 2.338, 17.672], [3.876, 0.182, 19.696], [3.843, 5.549, 22.564], [5.516, 6.656, 18.708], [2.082, 1.59, 23.746], [0.484, 6.286, 20.662], [2.071, 7.083, 22.368], [5.604, 2.602, 17.985], [3.791, 1.055, 21.715], [9.071, 1.716, 20.043], [7.15, 9.057, 20.616], [2.132, 2.57, 21.897], [5.593, 4.563, 23.061], [0.595, 9.089, 20.489], [0.322, 0.252, 23.591], [5.573, 7.082, 22.362], [3.832, 6.735, 24.305], [4.139, 1.464, 12.69], [0.328, 9.172, 24.893], [2.119, 1.276, 19.804], [7.417, 0.421, 19.759], [7.322, 9.175, 24.893], [9.109, 4.977, 19.159], [2.092, 4.56, 23.063], [0.333, 6.731, 24.311], [0.364, 3.694, 21.217], [7.348, 5.546, 22.564], [3.792, 6.232, 20.598], [7.103, 1.146, 17.863], [7.35, 3.629, 21.505], [5.582, 9.655, 23.032], [3.911, 0.942, 14.792], [3.821, 8.901, 20.823], [0.565, 4.728, 19.278], [0.194, 0.451, 19.718], [5.6, 2.646, 21.938], [2.079, 7.986, 24.173], [2.198, 7.423, 9.741], [5.548, 1.518, 19.937], [0.363, 1.187, 21.768], [9.086, 7.079, 22.366], [9.076, 9.65, 23.047], [2.138, 7.762, 20.372], [3.317, 10.254, 11.47], [2.525, 1.986, 15.642], [8.986, 0.507, 16.558], [0.071, 4.641, 15.344], [7.133, 6.564, 12.797], [5.478, 4.122, 19.372], [1.3, 9.926, 11.715], [8.532, 8.81, 16.011], [3.794, 6.808, 16.963], [5.756, 1.554, 15.016], [7.826, 7.031, 17.79], [10.282, 8.083, 10.633], [5.59, 8.191, 17.078], [0.598, 3.849, 17.353], [9.104, 7.764, 20.058], [3.586, 5.388, 14.993], [10.352, 7.626, 17.606], [9.136, 4.532, 10.626], [1.691, 5.859, 15.875], [4.401, 4.035, 12.549]]}, "structure_after_r2SCAN": {"cell_angstrom": [10.5, 10.5, 30.0], "elements": "Si O Si O O O O Si Si Si O Si Si O O O O O Si O O O Si Si O O Si O O Si Si O Si O O O O O Si O O Si O O O O O Si Si O O O O Si Si O O O O O O Si Si O O O O Si O Si O O O Hf Hf O Hf Hf O Hf Hf O O O O O O O O O Hf Hf Hf O O O O O O O Hf Hf Hf Hf O O O O Hf O O O Hf O O Hf O O O O O Hf O O O O O Hf O O O O Hf O Hf Hf Hf Hf O O O O O Hf Bi O La Bi Bi O O O O O O O Bi O La Bi O Bi O O", "tags": "11111001000011011001110101010110000100111000010100101100000111001011101122211121121121111122211112121112121211111212221211212212111211111211122111111111111111111111", "positions_angstrom": [[6.059, 6.01, 9.483], [1.947, 1.172, 9.939], [3.001, 4.452, 11.897], [3.407, 5.469, 10.757], [7.502, 0.096, 10.221], [4.228, 0.771, 6.054], [3.615, 0.023, 8.408], [9.341, 7.043, 16.3], [8.544, 1.323, 6.17], [1.654, 8.799, 6.674], [7.317, 7.693, 6.151], [6.32, 3.353, 6.206], [7.134, 1.504, 13.861], [3.558, 9.619, 13.376], [10.498, 6.438, 8.595], [6.695, 5.873, 10.934], [0.703, 5.614, 10.951], [3.289, 8.769, 6.505], [4.272, 9.977, 7.023], [9.295, 10.009, 12.134], [4.558, 9.142, 15.489], [8.563, 1.552, 14.53], [1.027, 1.058, 5.885], [6.166, 3.109, 9.272], [3.034, 5.487, 8.071], [5.232, 2.285, 10.417], [7.544, 6.204, 6.794], [9.583, 5.807, 15.296], [8.376, 9.32, 8.034], [5.223, 2.58, 12.026], [3.633, 8.324, 14.368], [3.107, 3.1, 7.18], [0.102, 6.146, 7.015], [7.594, 2.522, 5.621], [7.888, 10.376, 5.754], [4.356, 7.008, 13.828], [9.104, 5.886, 6.487], [1.35, 9.315, 8.216], [1.253, 2.667, 10.309], [10.01, 0.049, 9.701], [5.78, 8.941, 18.368], [2.081, 4.222, 7.715], [1.308, 1.248, 7.491], [0.946, 4.78, 6.708], [2.177, 1.953, 5.107], [2.378, 3.073, 11.379], [8.712, 1.345, 7.814], [7.718, 9.899, 11.73], [7.343, 9.203, 6.754], [6.665, 4.953, 6.213], [7.623, 3.082, 9.857], [1.139, 9.95, 5.627], [7.264, 8.369, 11.704], [3.36, 6.341, 9.416], [8.544, 0.18, 8.938], [5.803, 9.532, 7.146], [6.145, 2.661, 7.684], [0.892, 7.412, 6.366], [7.179, 6.339, 8.372], [8.823, 5.145, 12.513], [10.302, 2.696, 10.936], [10.439, 9.679, 11.035], [2.012, 0.276, 8.602], [4.918, 3.121, 5.369], [2.303, 4.906, 13.269], [10.025, 1.533, 5.525], [1.335, 3.604, 9.0], [0.691, 6.896, 10.024], [5.437, 4.558, 9.15], [3.613, 2.255, 5.88], [4.813, 7.057, 9.3], [6.899, 0.15, 12.935], [2.43, 9.111, 22.618], [9.436, 7.44, 23.748], [0.697, 5.003, 22.14], [2.187, 8.161, 15.034], [9.414, 2.1, 21.527], [2.158, 7.278, 16.811], [9.446, 4.014, 22.645], [4.2, 4.788, 18.27], [5.943, 7.308, 20.05], [7.687, 6.195, 23.876], [4.247, 3.391, 16.784], [2.302, 5.886, 18.388], [5.934, 1.048, 23.322], [0.871, 0.572, 17.389], [9.371, 9.463, 18.5], [7.293, 3.516, 16.79], [4.248, 0.759, 17.246], [7.661, 0.6, 21.341], [4.177, -0.288, 23.155], [7.678, -0.288, 23.166], [5.934, 7.448, 23.741], [2.868, 8.565, 18.219], [4.201, 3.048, 21.182], [6.64, 2.67, 12.821], [2.744, 3.348, 18.894], [4.189, 8.634, 24.458], [7.502, 5.75, 20.211], [9.437, 1.044, 23.338], [7.548, 4.773, 18.28], [2.442, 1.929, 17.312], [4.197, -0.339, 19.194], [4.197, 5.006, 22.138], [5.884, 6.193, 18.296], [2.436, 1.048, 23.32], [0.832, 5.804, 20.275], [2.425, 6.541, 21.941], [5.986, 2.138, 17.399], [4.133, 0.51, 21.276], [9.405, 1.215, 19.631], [7.495, 8.559, 20.209], [2.496, 2.031, 21.455], [5.947, 4.02, 22.635], [0.952, 8.594, 20.085], [0.676, -0.29, 23.165], [5.927, 6.54, 21.936], [4.186, 6.193, 23.879], [4.291, 1.389, 12.726], [0.682, 8.63, 24.466], [2.475, 0.839, 19.359], [7.727, -0.079, 19.313], [7.676, 8.633, 24.467], [9.462, 4.563, 18.738], [2.446, 4.018, 22.637], [0.687, 6.189, 23.885], [0.702, 3.181, 20.778], [7.702, 5.004, 22.138], [4.164, 5.728, 20.196], [7.484, 0.696, 17.422], [7.697, 3.096, 21.074], [5.935, 9.113, 22.606], [4.167, 0.604, 14.832], [4.206, 8.414, 20.392], [0.911, 4.289, 18.879], [0.524, -0.052, 19.305], [5.948, 2.096, 21.494], [2.433, 7.443, 23.747], [2.218, 7.443, 9.71], [5.852, 1.021, 19.44], [0.718, 0.661, 21.344], [9.439, 6.537, 21.94], [9.43, 9.107, 22.621], [2.498, 7.29, 20.006], [3.419, 10.301, 11.386], [2.607, 1.614, 15.292], [9.378, 0.092, 16.12], [0.438, 4.272, 14.919], [7.313, 6.519, 12.787], [5.839, 3.629, 18.879], [1.391, 9.944, 11.698], [8.807, 8.392, 15.603], [4.147, 6.418, 16.617], [5.954, 1.483, 15.068], [8.188, 6.598, 17.404], [10.33, 8.118, 10.627], [5.995, 7.736, 16.651], [0.917, 3.373, 16.997], [9.45, 7.27, 19.647], [3.906, 5.045, 14.768], [10.685, 7.29, 17.214], [9.204, 4.511, 10.523], [1.996, 5.451, 15.708], [4.523, 3.993, 12.406]]}, "run_times": ["melt and quench of 2 cells with the learned potential PET-MAD, 64 runs (164 atoms): 2,636 to 8,797 s each on 4 vCPUs (AMD EPYC, Intel Xeon).", "r²SCAN relaxation, 127 runs (164 atoms): 116 to 1,249 s each on 16 vCPUs (AMD EPYC, Intel Xeon).", "HSE06 single point, 4 runs (164 atoms): 659 to 1,110 s each on 16 vCPUs (Intel Xeon)."]}